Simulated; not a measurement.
{"material": "amorphous SiO₂/largely crystalline HfO₂ with an oxide layer of 75% Sn and 25% W", "family": "dipole layers between amorphous silica and largely crystalline hafnia", "design": {"dopant": "Sn", "codopant": "W", "share": 25}, "added_cations_1e14_per_cm2": {"Sn": 5.44, "W": 1.81}, "method": "Learned potentials made this structure. NEP89 quenched the two films, and PET-MAD relaxed them, and then, with every mass set to 25 u, melted the middle of the stack at 5000 K, held it at 3200 K for 4.5 ps, cooled it to 1400 K in 9 ps and then to 100 K, and relaxed it. r²SCAN at 500 eV (PAW, Γ point, dipole correction) then relaxed it for up to 12 steps, towards 0.12 eV/Å. Atoms tagged 0 stayed where the potentials put them, and those tagged 2 moved as one body. The undoped stacks' and crystalline oxides' values were calculated beforehand in the DFT code, with the same PAW files. A threshold shift is the vacuum step of a blank, which is the same stack with a layer of HfO₂, less this stack's.", "check_against_measurements": "This method missed its check: for six elements, differences between mean shifts were 0.32 V off, where 0.25 was allowed and predicting no change gives 0.44. That supports a large change's direction, and not its size. The other quantities are unchecked. No measured shift was compared for Sn. No measured shift was compared for W.", "limits": "There is no silicon channel, gate metal or fixed charge, and the layer was put at the interface by hand. The potentials have no explicit long-range electrostatics. PET-MAD's energies favour large dipoles more than r²SCAN's do, so it probably exaggerates differences between layers. The slab's free faces can set its gap. The melt's height is fixed by an assumed volume for each oxide, which the added thickness mostly repeats.", "note": "This is one small glass. Its step scatters from glass to glass by 0.6 to 1.2 V, depending on the layer, so only the mean of many is a prediction. A state's shares are as the DFT code divides it among the atoms, and another division would give other shares.", "zero_of_the_shifts": "The blank only adds HfO₂ to HfO₂, which should shift nothing, yet its vacuum step lies 0.26 ± 0.05 V from that of the stack with no layer, for an unknown cause. So the zero of these shifts is unsure by about that much, and those from the blank were mostly more negative than the measured ones. This layer's mean shift is negative from the blank and positive from the stack with no layer, so the calculation doesn't show which way it moves a threshold.", "threshold_shift_of_all_cells_V": {"mean": -0.111, "standard_error": 0.076, "cells": 116, "mean_from_the_stack_with_no_layer": 0.153}, "r2SCAN": {"vacuum_step_hafnia_less_silica_eV": -1.151, "slab_gap_eV": 1.451, "highest_filled_state_shares": {"O": 0.94, "Si": 0.0, "Hf": 0.05, "Sn": 0.01, "W": 0.0}, "lowest_empty_state_shares": {"O": 0.56, "Si": 0.01, "Hf": 0.02, "Sn": 0.41, "W": 0.0}, "threshold_shift_V": -0.793, "largest_force_left_eV_per_angstrom": 3.185, "dopants": {"Sn": {"effective_coordination_number": 4.56, "oxygen_bond_angstrom": 2.017, "share_of_its_oxygens_on_Si": 0.45, "share_of_its_oxygens_on_Hf": 0.23}, "W": {"effective_coordination_number": 4.6, "oxygen_bond_angstrom": 1.836, "share_of_its_oxygens_on_Si": 0.2, "share_of_its_oxygens_on_Hf": 0.4}}, "Si_O_Si_bridges": 43, "oxygens_on_one_Si": 11, "O_O_bonds": 0}, "structure_from_the_learned_potentials": {"cell_angstrom": [10.5, 10.5, 30.0], "elements": "O O O O O Si Si O Si Si Si Si O O O O O O Si O O O Si O Si Si O Si Si O O O O O O Si O O O O Si O O O O Si Si Si O O O Si Si Si O O O O O O O Si O O O Si O O Si Si O O Hf Hf O Hf Hf O Hf O O O O O Hf O O O O Hf O O Hf Hf Hf Hf Hf O Hf O O Hf Hf O O O O O O O O Hf O O Hf O Hf O O O O O Hf O O Hf O O O O O Hf O O O O Hf O Hf O O O Hf O O Sn O O O Sn O O O Sn Sn O O O O Sn Sn W O O O O O O O W", "tags": "11100010101011010011110001001100010111001110101101010011110111000111000021212112221112111112212111112221211122222222222121111112212221112112122211111111111111111111111111", "positions_angstrom": [[7.532, 0.497, 10.086], [0.994, 7.926, 9.515], [0.805, 8.474, 12.333], [3.056, 2.138, 5.428], [9.836, 2.84, 7.721], [6.588, 8.017, 8.677], [1.208, 6.868, 12.763], [6.633, 6.939, 7.473], [2.588, 8.215, 9.37], [5.746, 5.693, 6.985], [6.007, 3.644, 11.618], [9.728, 3.36, 6.166], [9.632, 9.513, 10.449], [4.987, 0.15, 10.701], [7.892, 8.933, 8.523], [3.473, 10.062, 12.833], [4.562, 0.267, 6.595], [6.863, 2.815, 7.661], [7.606, 6.443, 11.05], [1.969, 2.744, 12.057], [6.594, 1.914, 12.027], [6.615, 7.367, 10.136], [1.737, 2.535, 6.261], [1.404, 1.349, 7.338], [3.181, 6.99, 6.841], [0.253, 6.521, 9.986], [0.522, 5.616, 8.67], [4.098, 9.515, 7.462], [10.262, 9.649, 11.911], [7.546, 8.926, 14.756], [2.936, 9.624, 8.613], [5.341, 8.984, 8.351], [10.031, 4.957, 6.291], [0.455, 0.58, 12.151], [1.696, 6.51, 6.44], [1.376, 1.537, 11.177], [3.316, 8.487, 10.787], [7.349, 9.485, 19.034], [3.284, 7.019, 8.475], [5.412, 4.876, 8.346], [3.595, 10.043, 11.241], [0.487, 1.869, 9.844], [6.686, 3.985, 13.188], [1.871, 3.975, 7.03], [4.42, 3.757, 12.098], [6.883, 3.196, 6.066], [3.976, 4.205, 17.262], [3.196, 3.28, 13.069], [3.531, 8.483, 6.339], [0.289, 6.071, 13.813], [0.426, 2.668, 5.306], [7.638, 8.746, 13.157], [5.512, 3.273, 8.461], [0.095, 1.511, 8.293], [9.16, 6.51, 10.415], [6.935, 4.977, 11.035], [2.558, 7.334, 13.579], [7.586, 3.349, 15.768], [6.562, 4.777, 5.936], [2.523, 0.573, 10.625], [6.68, 9.75, 12.329], [8.621, 10.092, 9.322], [9.449, 0.382, 8.195], [4.343, 6.039, 6.261], [8.344, 2.953, 5.458], [6.444, 0.461, 11.278], [5.666, 3.003, 10.041], [7.625, 7.248, 12.501], [0.892, 5.282, 7.131], [4.426, 1.811, 6.219], [4.299, 2.592, 7.642], [5.72, 2.302, 5.371], [7.321, 1.817, 24.264], [0.234, 2.843, 20.422], [2.068, 0.674, 24.684], [0.275, 8.114, 20.565], [3.82, 1.824, 24.264], [5.616, 9.5, 21.024], [9.014, 0.416, 19.139], [2.065, 5.928, 24.692], [0.318, 3.077, 22.685], [9.068, 8.367, 24.633], [5.647, 7.013, 20.855], [9.131, 0.899, 16.961], [3.805, 2.792, 20.608], [5.573, 0.674, 24.687], [9.443, 8.647, 16.734], [2.224, 4.286, 21.003], [2.015, 9.512, 20.981], [7.365, 2.748, 20.542], [9.089, 1.574, 20.844], [0.316, 5.603, 22.877], [3.816, 7.078, 24.261], [2.165, 0.246, 19.363], [9.069, 9.735, 23.155], [5.606, 5.568, 19.413], [7.412, 8.114, 20.472], [5.427, 4.28, 21.049], [8.863, 5.223, 19.183], [5.244, 0.524, 17.132], [9.066, 5.926, 24.694], [0.318, 1.82, 24.265], [5.57, 9.738, 23.159], [7.089, 4.183, 19.17], [5.568, 5.93, 24.691], [0.484, 1.318, 18.998], [3.878, 6.657, 19.068], [2.035, 1.764, 20.851], [7.321, 0.352, 22.866], [5.568, 3.116, 24.639], [9.069, 3.112, 24.647], [2.067, 9.741, 23.155], [2.065, 8.369, 24.627], [0.317, 8.329, 22.674], [7.319, 7.074, 24.264], [0.317, 0.356, 22.869], [9.068, 4.484, 23.172], [7.328, 3.075, 22.685], [5.564, 8.37, 24.633], [3.888, 9.415, 19.13], [3.819, 8.33, 22.675], [0.6, 9.571, 15.107], [2.154, 5.554, 19.374], [9.205, 6.874, 20.483], [2.565, 4.972, 16.983], [5.557, 0.239, 19.31], [0.818, 7.095, 18.608], [7.323, 8.324, 22.677], [3.817, 5.602, 22.878], [0.402, 4.593, 19.245], [3.822, 0.356, 22.871], [5.568, 4.49, 23.169], [2.07, 3.115, 24.639], [5.558, 1.704, 20.831], [9.006, 4.171, 21.048], [1.343, 7.123, 16.096], [0.316, 7.076, 24.261], [3.436, 10.201, 15.426], [3.88, 8.077, 20.568], [9.067, 0.669, 24.685], [9.078, 9.422, 21.039], [7.32, 5.602, 22.878], [2.065, 4.488, 23.168], [3.82, 3.077, 22.682], [3.807, 4.077, 18.923], [7.195, 5.497, 15.922], [6.004, 1.027, 14.685], [7.202, 1.416, 18.999], [9.116, 9.43, 12.996], [1.348, 5.169, 15.308], [8.946, 1.311, 14.248], [3.664, 2.089, 14.078], [0.34, 3.523, 15.699], [7.338, 2.367, 14.012], [9.303, 3.002, 16.8], [8.905, 5.114, 17.14], [1.875, 9.662, 17.438], [7.27, 6.659, 18.941], [3.778, 1.41, 19.077], [9.102, 10.144, 15.343], [2.263, 9.233, 14.114], [4.492, 1.154, 15.641], [10.49, 9.343, 18.983], [1.129, 6.11, 11.312], [5.343, 5.073, 17.197], [4.063, 2.785, 16.514], [2.036, 6.977, 20.82], [9.2, 2.966, 18.773], [2.659, 4.511, 13.965], [0.668, 8.374, 17.235]]}, "structure_after_r2SCAN": {"cell_angstrom": [10.5, 10.5, 30.0], "elements": "O O O O O Si Si O Si Si Si Si O O O O O O Si O O O Si O Si Si O Si Si O O O O O O Si O O O O Si O O O O Si Si Si O O O Si Si Si O O O O O O O Si O O O Si O O Si Si O O Hf Hf O Hf Hf O Hf O O O O O Hf O O O O Hf O O Hf Hf Hf Hf Hf O Hf O O Hf Hf O O O O O O O O Hf O O Hf O Hf O O O O O Hf O O Hf O O O O O Hf O O O O Hf O Hf O O O Hf O O Sn O O O Sn O O O Sn Sn O O O O Sn Sn W O O O O O O O W", "tags": "11100010101011010011110001001100010111001110101101010011110111000111000021212112221112111112212111112221211122222222222121111112212221112112122211111111111111111111111111", "positions_angstrom": [[7.443, 0.543, 9.962], [0.965, 7.957, 9.5], [0.742, 8.479, 12.313], [3.056, 2.138, 5.428], [9.836, 2.84, 7.721], [6.588, 8.017, 8.677], [1.125, 6.853, 12.708], [6.633, 6.939, 7.473], [2.572, 8.211, 9.353], [5.746, 5.693, 6.985], [5.989, 3.628, 11.626], [9.728, 3.36, 6.166], [9.512, 9.542, 10.51], [4.898, 0.186, 10.72], [7.892, 8.933, 8.523], [3.486, 9.933, 12.868], [4.562, 0.267, 6.595], [6.863, 2.815, 7.661], [7.592, 6.399, 11.022], [1.943, 2.72, 12.003], [6.628, 1.902, 11.975], [6.597, 7.318, 10.113], [1.737, 2.535, 6.261], [1.404, 1.349, 7.338], [3.181, 6.99, 6.841], [0.226, 6.541, 9.947], [0.522, 5.616, 8.67], [4.098, 9.515, 7.462], [10.181, 9.666, 11.948], [7.324, 8.873, 14.667], [2.936, 9.624, 8.613], [5.341, 8.984, 8.351], [10.031, 4.957, 6.291], [0.345, 0.61, 12.202], [1.696, 6.51, 6.44], [1.311, 1.49, 11.19], [3.313, 8.43, 10.774], [7.137, 9.404, 18.891], [3.284, 7.019, 8.475], [5.412, 4.876, 8.346], [3.563, 9.969, 11.271], [0.468, 1.842, 9.849], [6.632, 3.924, 13.278], [1.871, 3.975, 7.03], [4.402, 3.73, 12.133], [6.883, 3.196, 6.066], [3.756, 4.164, 17.106], [3.134, 3.252, 13.032], [3.531, 8.483, 6.339], [0.157, 6.045, 13.712], [0.426, 2.668, 5.306], [7.552, 8.705, 13.082], [5.512, 3.273, 8.461], [0.095, 1.511, 8.293], [9.139, 6.503, 10.381], [6.931, 4.93, 11.086], [2.479, 7.251, 13.536], [7.411, 2.973, 15.986], [6.562, 4.777, 5.936], [2.395, 0.424, 10.718], [6.71, 9.72, 12.162], [8.587, 10.116, 9.303], [9.449, 0.382, 8.195], [4.343, 6.039, 6.261], [8.344, 2.953, 5.458], [6.398, 0.476, 11.186], [5.605, 2.998, 10.05], [7.62, 7.217, 12.456], [0.892, 5.282, 7.131], [4.426, 1.811, 6.219], [4.299, 2.592, 7.642], [5.72, 2.302, 5.371], [7.137, 1.787, 24.104], [0.024, 2.753, 20.297], [1.884, 0.644, 24.523], [0.118, 8.063, 20.439], [3.637, 1.794, 24.103], [5.432, 9.454, 20.85], [8.813, 0.195, 19.167], [1.881, 5.898, 24.531], [0.134, 3.047, 22.524], [8.884, 8.337, 24.472], [5.422, 6.974, 20.779], [9.06, 0.583, 16.959], [3.604, 2.737, 20.453], [5.389, 0.644, 24.526], [9.313, 8.448, 16.577], [2.144, 4.263, 20.82], [1.839, 9.466, 20.805], [7.137, 2.746, 20.342], [8.879, 1.589, 20.69], [0.132, 5.573, 22.716], [3.632, 7.048, 24.101], [1.964, 0.208, 19.178], [8.885, 9.705, 22.994], [5.351, 5.602, 19.392], [7.199, 8.072, 20.368], [5.373, 4.208, 20.861], [8.819, 5.255, 19.032], [5.204, 0.47, 17.002], [8.882, 5.896, 24.534], [0.134, 1.79, 24.104], [5.386, 9.708, 22.998], [6.804, 4.154, 18.7], [5.384, 5.9, 24.53], [0.234, 1.325, 18.821], [3.684, 6.66, 18.938], [1.824, 1.719, 20.677], [7.137, 0.322, 22.706], [5.384, 3.086, 24.478], [8.885, 3.082, 24.486], [1.884, 9.711, 22.994], [1.881, 8.339, 24.467], [0.133, 8.299, 22.514], [7.135, 7.044, 24.103], [0.133, 0.326, 22.708], [8.884, 4.454, 23.011], [7.144, 3.045, 22.525], [5.38, 8.34, 24.473], [3.711, 9.421, 18.99], [3.635, 8.3, 22.515], [0.5, 9.529, 15.036], [1.981, 5.528, 19.241], [9.02, 6.854, 20.346], [2.28, 4.789, 16.91], [5.369, 0.208, 19.132], [0.58, 6.98, 18.474], [7.139, 8.294, 22.516], [3.633, 5.572, 22.718], [0.246, 4.536, 19.192], [3.638, 0.326, 22.71], [5.384, 4.46, 23.008], [1.886, 3.085, 24.478], [5.377, 1.667, 20.626], [8.698, 4.184, 20.814], [1.294, 7.055, 15.99], [0.132, 7.046, 24.1], [3.284, 10.19, 15.424], [3.662, 8.096, 20.439], [8.883, 0.639, 24.524], [8.875, 9.414, 20.846], [7.136, 5.572, 22.717], [1.881, 4.458, 23.007], [3.636, 3.047, 22.521], [3.777, 4.085, 18.764], [6.957, 4.681, 16.667], [5.892, 0.916, 14.526], [7.096, 1.37, 18.848], [9.068, 9.415, 13.089], [1.166, 5.132, 15.183], [8.901, 1.32, 14.455], [3.564, 2.017, 14.016], [0.19, 3.45, 15.55], [7.262, 2.265, 13.977], [9.374, 2.544, 16.662], [8.864, 5.36, 16.906], [1.714, 9.577, 17.34], [7.051, 6.575, 18.833], [3.56, 1.405, 18.882], [8.957, 9.939, 15.239], [2.205, 9.136, 14.1], [4.41, 1.092, 15.534], [10.366, 9.276, 18.85], [1.098, 6.111, 11.266], [4.947, 5.317, 16.797], [4.105, 2.779, 16.397], [1.845, 6.932, 20.668], [9.0, 3.109, 18.541], [2.569, 4.446, 13.964], [0.528, 8.273, 17.105]]}, "run_times": ["melt and quench of 2 cells with the learned potential PET-MAD, 64 runs (170 atoms): 2,104 to 5,144 s each on 4 vCPUs (AMD EPYC, Intel Xeon).", "r²SCAN relaxation, 128 runs (170 atoms): 124 to 938 s each on 16 vCPUs (AMD EPYC, Intel Xeon).", "HSE06 single point, 3 runs (170 atoms): 432 to 1,078 s each on 16 vCPUs (AMD EPYC, Intel Xeon)."]}